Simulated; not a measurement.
{"formula": "ZrTaMo2", "space_group": "Imm2", "property": "orbital make-up of the electronic states", "method": {"name": "r²SCAN, with Löwdin's projections of the states", "program": "our DFT code", "known_error": "In our tests on 61 crystals, our DFT code and VASP agreed within 0.05 eV on a centre and 1 point on a share nine times in ten, but another choice of orbitals often changes a share by 10 to 60% of itself, and typically moves a centre by 0.1 eV, or by 0.3 for an early metal's d and 0.7 for a metal's p."}, "notes": ["Our DFT code projects the states on free atoms' orbitals, made orthogonal by Löwdin's method, and our own script averages over energy, so counts and shares are approximate.", "A shell's centre is the mean energy of the middle 80% of its filled states, over all its element's atoms, and its marks are the means around their 10% and 90% points. Its count includes its share of the bonds, so a formally empty shell has one too.", "Energies are from the Fermi level, and states are counted down to −17 eV. A shell may have gaps between its marks, so its centre is a mean and needn't be a level. Weight in a distant band can pull a mark far out, and the centre too.", "Densities of states are of both spins, and are converged to about 5%, except beside narrow peaks and in dips. Those at the Fermi level are averaged over about 0.1 eV, so beside a steep edge they take in its tail.", "The rest of the states lies in shells that aren't named, such as most elements' outer s, or in no orbital, as between the atoms. Most metals' empty p shells aren't projected on, so their neighbours' counts and shares take in part of that weight.", "These states are calculated without spin–orbit coupling, which would split Ta 5d."], "structure": {"cell": {"a": 3.251, "b": 4.58, "c": 9.461}, "sites": [["Zr", "2a", 0, 0, 0], ["Ta", "2b", 0, 0.5, 0.2319], ["Mo", "2a", 0, 0, 0.4847], ["Mo", "2b", 0, 0.5, 0.7563]], "relaxed_in": "r²SCAN", "starting_structure": "a calculated one from the Alexandria database"}, "values": {"filled_shells": {"Zr 4d": {"electrons_per_atom": 3.1, "centre_eV": -1.89, "lower_mark_eV": -3.7, "upper_mark_eV": -0.4}, "Ta 5d": {"electrons_per_atom": 3.9, "centre_eV": -1.91, "lower_mark_eV": -3.6, "upper_mark_eV": -0.4}, "Mo 4d": {"electrons_per_atom": 5.3, "centre_eV": -1.89, "lower_mark_eV": -3.6, "upper_mark_eV": -0.5}}, "states_at_the_fermi_level_per_eV_per_atom": 0.78, "mean_states_per_eV_per_atom_in_ranges_from_the_fermi_level": {"−1.5 to 0 eV": 1.27, "−0.3 to 0 eV": 0.97, "0 to 0.3 eV": 0.62, "0 to 1.5 eV": 0.53}, "shares_at_the_fermi_level_percent": {"Mo 4d": 45, "Ta 5d": 22, "Zr 4d": 18, "the rest": 15}, "states_at_the_fermi_level_per_eV_per_atom_of_its_element": {"Zr 4d": 0.56, "Ta 5d": 0.69, "Mo 4d": 0.7}}, "ground_state": {"method": "r²SCAN", "program": "our DFT code", "energy_above_hull_meV_per_atom": 93, "magnetic_order": "none"}, "notes_on_the_results": {"notes": ["Within 1.5 eV of the Fermi level the density of states, per eV and atom and averaged over about 0.1 eV, is highest (1.63) at −0.70 eV. It stays above half of that from −2.23 to −0.03 eV, which reaches beyond those 1.5 eV. Within 1.5 eV of the Fermi level it is lowest (0.49) at +1.20 eV."]}, "run_times": {"this_property": ["Our DFT code, r²SCAN single point with density of states (4 atoms, 12×12×12 k-mesh, 21×21×21 k-mesh for the density of states): 21 s on 16 vCPUs (AMD EPYC)."]}}